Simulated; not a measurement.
{"formula": "K3MoO(SH)S3", "space_group": "Pmn2_1", "property": "lattice thermal conductivity", "of": {"temperature_K": 300}, "method": {"name": "the phonons' Boltzmann equation with three-phonon, four-phonon and isotope scattering, and wave-like tunnelling between branches, on forces from r²SCAN+rVV10", "program": "The DFT code, phono3py 4.13 and FourPhonon 1.3, with our own scripts for the force constants", "known_error": "In our tests near 300 K, some in PBEsol, crystals that were too anharmonic for this method or had imaginary modes came out at 0.3 to 4 times the measured value."}, "notes": ["The crystal is taken as perfectly ordered, and any mixing of its elements on one kind of site, as in a solid solution, would usually lower the conductivity, and greatly if their masses differ widely.", "An element's sites are numbered in the order in which the structure lists them.", "Wavevectors q are in the reciprocal axes of the conventional cell.", "The remaining notes are on the crystal's structure and ground state.", "The gap in r²SCAN+rVV10 is typically 20 to 30% too narrow, by our tests."], "caution": "Some of these results are doubtful; see the notes after them.", "structure": {"cell": {"a": 9.506, "b": 6.329, "c": 8.021}, "sites": [["K", "2a", 0, 0.0014, 0], ["K", "4b", 0.229, 0.6087, 0.2578], ["Mo", "2a", 0, 0.9964, 0.5101], ["O", "2a", 0, 0.8694, 0.3184], ["H", "2a", 0, 0.593, 0.8258], ["S", "2a", 0, 0.3423, 0.4796], ["S", "2a", 0, 0.4985, 0.9764], ["S", "4b", 0.1883, 0.8993, 0.6515]], "relaxed_in": "r²SCAN+rVV10", "starting_structure": "a calculated one from the Materials Project"}, "values": {"conductivity_W_per_m_K": null}, "ground_state": {"method": "r²SCAN+rVV10", "program": "dft", "energy_above_hull_meV_per_atom": 0, "magnetic_order": "none"}, "notes_on_the_results": {"notes": ["The conductivity isn't settled, since the calculation gives its phonons a mean width of 10.5% of their frequencies, which is too wide for the method, whose limit is 8%. That width may be the method's error, since the crystal has stiff bonds, with phonons up to 2627 cm⁻¹, and where such bonds swing, as in a molecular ion, this method can overstate four-phonon scattering. Without four-phonon scattering, whose calculated rates are unsure once they are so high, the mean width would be 3.1%. The fitted force constants give no imaginary phonon.", "The solution itself came to 0.82 W/(m K), as a mean over directions. That and the figures below may be far off, and count as no values. In our tests, crystals that were too anharmonic mostly came out at 0.4 to 0.9 times their measured conductivities, but CuI at 4 times. The force constants were fitted to the forces in 70 randomly displaced supercells, with Born charges found by perturbation theory with r²SCAN.", "By direction, the solution came to 0.74 W/(m K) along a, 0.78 along b and 0.94 along c.", "The heat capacity is 1.48 MJ/(m³ K). In displacements as large as classical thermal motion's, the cubic forces are 20% of the harmonic ones. The strongest bonds set that figure, which says little of a loosely held atom. Over all the modes, most of which carry little heat, the phonons' widths are on average 10.5% of their frequencies, and would be 3.1% without four-phonon scattering. Four-phonon collisions make 22% of the scattering of those that carry the heat.", "Half of the heat is carried by phonons below 36 cm⁻¹, and nine tenths below 98, in a spectrum that reaches 2627 and whose widest gap runs from 897 to 2627. Half is carried by free paths of over 8.6 nm, in modes that hold 0.92% of the heat capacity. Half is carried by phonons that are faster than 1.9 km/s, and half by those that live longer than 4.0 ps. These medians follow whichever modes still carry the heat, so more scattering can raise them.", "By frequency, 56% of the heat is carried below 40 cm⁻¹, and from there, in steps of 20 cm⁻¹, the shares are 21, 6, 7, 4 and 2%, with 3% above 140. By branch, counted from the lowest at each wavevector, the first 6 carry 24, 22, 25, 4, 3 and 1%, and the other 54 together 21%.", "These are the 8 modes with the largest shares of the heat on this mesh of 315 wavevectors, each with its number of equivalent wavevectors, its frequency, speed and lifetime, and their joint share: branch 3 at q = (0, 0, 1/7), ×2, 22 cm⁻¹, 3.7 km/s, 15 ps, 3.7%; branch 3 at q = (0, 1/9, 1/7), ×4, 31 cm⁻¹, 3.5 km/s, 8.3 ps, 3.4%; branch 3 at q = (1/5, 1/9, 1/7), ×8, 41 cm⁻¹, 3.2 km/s, 4.3 ps, 2.7%; branch 3 at q = (0, 1/9, 0), ×2, 23 cm⁻¹, 3.7 km/s, 9.7 ps, 2.5%; branch 1 at q = (1/5, 1/9, 1/7), ×8, 22 cm⁻¹, 2.3 km/s, 7.4 ps, 2.4%; branch 3 at q = (1/5, 0, 1/7), ×4, 36 cm⁻¹, 3.5 km/s, 5.3 ps, 2.4%; branch 3 at q = (1/5, 1/9, 0), ×4, 35 cm⁻¹, 3.5 km/s, 5.4 ps, 2.4%; branch 3 at q = (1/5, 0, 0), ×2, 28 cm⁻¹, 3.5 km/s, 8.0 ps, 2.3%. The modes nearest Γ also stand for the longer waves that the mesh misses, so their shares, and those of the lowest frequencies, depend on the mesh. The four-phonon rates are sampled at random, so the lifetime and share of a mode that is scattered mostly that way can be far off.", "It would be 23% higher without four-phonon scattering, the same with one isotope of each element, and the same by relaxation times. Tunnelling between modes gives 40% of it, or 0.33 W/(m K), which is left out of the shares of the heat above. Our own correction for the longest sound waves, which phono3py's mesh samples poorly, gives 9% of the conductivity. In grains of 100 nm, whose walls scatter every phonon, it is 0.76 W/(m K), or 93% as much. That includes 0.33 W/(m K) of tunnelling, which was calculated again with the walls' scattering added to the modes' widths. Of the heat in those grains, tunnelling aside, half is carried below 39 cm⁻¹ and nine tenths below 101, and the lowest three branches carry 68%. With tunnelling, the conductivity within such a grain is 0.69 W/(m K) along a, 0.72 along b and 0.86 along c. Tunnelling isn't calculated again for the mean values without four-phonon scattering and with one isotope of each element, but is held at 0.33 W/(m K).", "By the fitted force constants, the lowest optical mode at Γ is 52 cm⁻¹, with 33% of its kinetic energy on S (23% on S1), 33% on K (20% on K2 and 12% on K1), 21% on Mo and 13% on O; and the lowest mode of the waves that double the cell, at q = (1/2, 0, 0), is 37 cm⁻¹, moving the atoms mostly along b, with 35% of its kinetic energy on S (16% on S3 and 11% on S1), 32% on K (21% on K2 and 11% on K1) and 27% on Mo. Under 40 cm⁻¹ the fit can be off by tens of cm⁻¹, and can hide a weak instability. A mode can be low because its atoms are heavy, so these shares needn't show which atom is held most loosely.", "At 300 K its phonons are strongly damped. Heat then also shifts their frequencies, which is left out, and can change the value by a third or more. The widths and the four-phonon share may be too high, and the conductivity too low, since the crystal has stiff bonds, with phonons up to 2627 cm⁻¹, and where such bonds swing, as in a molecular ion, this method can overstate four-phonon scattering. Hydrogen's zero-point motion is large, and its effect on the force constants is left out. In our test, r²SCAN gave LiH 1.5 times its measured conductivity, and NaH 3 times a pressed pellet's.", "A separate calculation of its harmonic spectrum, by frozen waves, found no imaginary mode at its own wavevectors."]}, "run_times": {"this_property": ["Drawing of randomly displaced supercells: 2 s on 4 vCPUs (AMD EPYC).", "r²SCAN+rVV10 single point, 74 runs: from 8 s (60 atoms, 2 k-points) to 33 s (100 atoms, 6 k-points) on 16 vCPUs (AMD EPYC), summing to 19 min.", "r²SCAN DFPT permittivity and Born charges with their ground state (20 atoms, 36 k-points, further k-points of its own for the field's response): 21 s on 16 vCPUs (AMD EPYC).", "phono3py and FourPhonon, phonon Boltzmann transport with three-phonon scattering and randomly sampled four-phonon processes, after a fit of force constants to given forces (20 atoms, 315 three-phonon q-points): 9.7 min on 16 vCPUs (Intel Xeon).", "Together these used 7.7 vCPU-hours."]}}